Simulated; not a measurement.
{"material": "TiRe on Si(110)", "family": "metallic compounds on silicon and germanium", "design": {"semiconductor": "Si", "face": "(110)", "contact": "TiRe"}, "name": "TiRe on Si(110)", "semiconductor": "Si", "semiconductor_face": "(110)", "contact": "TiRe", "contact_structure": "relaxed from COD 1523516", "contact_space_group": "Pm-3m", "spin": "none, so any magnetic order is left out", "terminating_element": null, "segregated_element": null, "method": "Periodic cells of alternating semiconductor and contact, each with two interfaces and its own orientation of the contact, which takes the strain. The learned potential PET-MAD chose each cell's endings and arrangement. Our DFT code then relaxed all but the semiconductor's middle in r²SCAN (PAW, 480 eV). A barrier joins r²SCAN's Fermi level to the bulk's HSE06 band edges through the electrostatic potential in that middle, with spin–orbit coupling in the valence edge. It and the interface energy are means of the cell's two interfaces. The interface energy is against the bulk semiconductor and the strained contact, whose strain energy is the learned potential's, at the chemical potentials given, which are in the middle of any range that is left free, and against the pure element for any added atoms. That with no reservoir has each cell at the potentials that favour it least, of those that the two crystals allow. A relaxation has settled once its forces are under 0.12 eV/Å and the next step promises under 0.03 eV, or once they are under 0.35 eV/Å and two steps have gained under 0.03 eV.", "check_against_measurements": {"summary": "This method failed its comparison with measurements on such contacts. Against published barriers of 12 compound contacts on Si and Ge, half of them sputtered nitrides and most with one reading, it was 0.30 eV off (root mean square). The difference between two contacts was 0.36 eV off, which is worse than the 0.26 eV of predicting none, and had the right sign in only 7 of 18 pairs that differ by 0.2 eV or more. Three of the nitrides, including the worst miss, had an amorphous layer at the interface, which the calculation lacks, but it fails without them too. SiGe and interface energies are unchecked. So these values are this method's, and aren't known to be a real contact's.", "properties": {}}, "notes": ["every interface is clean and at 0 K; the search lets the outer 3 to 4 Å of each crystal mix, which for a reactive metal can take up most or all of the contact, as that may be only 11 Å thick", "the search is short and can miss the lowest arrangement, and the barriers have no image lowering or band bending", "the k-mesh is shifted to leave out the zone's centre, so states at a band's very edge aren't sampled; a negative barrier means that the Fermi level lies in the band, and its size is rough", "VASP supplied the band edges' small steps from the k-mesh to the true extrema, and the spin–orbit shift"], "caution": "Some of these results are doubtful; see the notes after them.", "electron_barrier_eV": 0.35, "hole_barrier_eV": 0.77, "hse06_band_gap_eV": 1.12, "interface_energy_J_per_m2": 0.44, "interface_energy_with_no_reservoir_J_per_m2": 0.67, "values_are": "means over the cells", "cells_without_a_result": 0, "barrier_standard_error_eV": 0.07, "barrier_standard_error_is": "from the 0.14 eV by which such a contact's cells usually scatter", "chemical_potentials_against_the_elements_eV": {"Si": 0.0, "Ti": -0.44, "Re": -0.44}, "cells": [{"contact_face": "(110)", "contact_strains_percent": [1.2, 1.2], "area_angstrom2": 41.8, "formula": "Re20Si48Ti24", "electron_barrier_eV": 0.39, "hole_barrier_eV": 0.73, "interface_energy_J_per_m2": 0.28, "rough_electron_barriers_at_the_semiconductors_upper_and_lower_faces_from_the_field_in_its_middle_eV": [0.55, 0.23], "depth_of_the_deepest_atom_whose_bonding_differs_from_the_bulks_angstrom": 3.9, "k_mesh": [6, 4, 1], "largest_force_eV_per_angstrom": 0.071, "relaxation_settled": true, "thickest_mixed_layer_angstrom": 2.4, "contact_atoms": 44, "contact_atoms_over_3.6_angstrom_from_the_semiconductors": 26, "structure_from_the_learned_potential": {"lattice_angstrom": [[0.0, 5.44, 0.0], [-7.693, 0.0, 0.0], [0.572, 2.393, 37.562]], "species": ["Ti", "Ti", "Ti", "Re", "Re", "Re", "Si", "Ti", "Ti", "Ti", "Re", "Re", "Si", "Si", "Si", "Ti", "Si", "Si", "Si", "Si", "Si", "Si", "Si", "Si", "Si", "Si", "Si", "Si", "Si", "Si", "Si", "Si", "Si", "Si", "Si", "Si", "Si", "Si", "Si", "Si", "Si", "Si", "Si", "Si", "Si", "Si", "Si", "Si", "Si", "Si", "Si", "Si", "Si", "Si", "Si", "Ti", "Ti", "Si", "Si", "Si", "Si", "Si", "Re", "Re", "Re", "Ti", "Ti", "Ti", "Re", "Ti", "Ti", "Re", "Re", "Ti", "Ti", "Ti", "Ti", "Re", "Re", "Re", "Ti", "Ti", "Ti", "Re", "Re", "Re", "Ti", "Ti", "Ti", "Re", "Re", "Re"], "cartesian_positions_angstrom": [[-2.09, 3.562, -14.124], [-7.105, 0.001, -14.042], [-4.593, 1.808, -13.965], [-2.004, 0.86, -13.943], [-4.602, 4.512, -13.885], [-7.169, 2.723, -13.876], [-0.809, 4.422, -12.146], [-3.227, 0.044, -11.9], [-0.746, 1.731, -11.838], [-5.925, 3.593, -11.724], [-3.252, 2.778, -11.676], [-5.793, 0.875, -11.648], [-4.396, 4.594, -9.911], [-7.169, 5.239, -9.849], [-4.552, 1.855, -9.794], [-1.629, 4.016, -9.785], [-7.041, 2.174, -9.716], [-2.194, 1.308, -9.654], [-7.616, 4.139, -7.7], [-3.856, 4.075, -7.676], [-5.746, 2.654, -7.686], [-1.935, 2.672, -7.648], [-5.779, 1.335, -5.766], [-1.912, 1.344, -5.739], [-3.85, 0.016, -5.777], [0.001, 0.002, -5.758], [-3.846, 4.08, -3.846], [0.0, 4.08, -3.846], [-1.923, 2.72, -3.846], [-5.77, 2.72, -3.846], [-1.923, 1.36, -1.923], [-5.77, 1.36, -1.923], [0.0, 0.0, -1.923], [-3.846, 0.0, -1.923], [0.0, 4.08, 0.0], [-3.846, 4.08, 0.0], [-5.77, 2.72, 0.0], [-1.923, 2.72, 0.0], [-5.77, 1.36, 1.923], [-1.923, 1.36, 1.923], [-3.846, 0.0, 1.923], [0.0, 0.0, 1.923], [-3.846, 4.08, 3.846], [0.0, 4.08, 3.846], [-1.923, 2.72, 3.846], [-5.77, 2.72, 3.846], [-3.947, 4.087, 7.837], [-1.932, 1.417, 5.872], [-5.77, 1.319, 5.694], [-0.023, 0.004, 5.751], [-3.83, -0.021, 5.825], [-7.66, 4.232, 7.764], [-5.795, 2.644, 7.602], [-1.868, 2.816, 7.884], [-5.126, 0.592, 9.073], [-7.656, 1.24, 8.983], [-3.836, 4.216, 10.555], [-1.38, 5.289, 10.576], [-6.528, 5.047, 10.781], [-6.48, 2.539, 10.706], [-1.489, 2.73, 10.563], [-3.826, 1.516, 10.865], [-7.876, 1.386, 12.39], [-2.769, 5.173, 12.672], [-5.271, 3.274, 12.625], [-7.903, 4.108, 12.756], [-2.73, 2.447, 12.886], [-5.289, 5.997, 12.846], [-1.446, 3.297, 14.868], [-6.592, 2.359, 14.876], [-1.453, 6.006, 14.882], [-6.601, 5.073, 14.835], [-4.035, 1.478, 14.902], [-4.032, 4.202, 14.953], [-7.869, 4.186, 17.051], [-5.318, 5.997, 17.07], [-2.744, 2.376, 17.072], [-7.872, 1.464, 17.029], [-5.316, 3.268, 17.059], [-2.739, 5.103, 17.064], [-6.59, 2.369, 19.232], [-4.031, 4.184, 19.242], [-1.461, 5.998, 19.226], [-6.592, 5.091, 19.244], [-4.027, 1.461, 19.249], [-1.458, 3.277, 19.238], [-5.303, 6.003, 21.43], [-2.753, 2.368, 21.405], [-7.86, 4.18, 21.398], [-5.297, 3.287, 21.436], [-2.758, 5.074, 21.413], [-7.862, 1.464, 21.396]]}, "structure_relaxed_in_r2scan": {"lattice_angstrom": [[0.0, 5.44, 0.0], [-7.693, 0.0, 0.0], [0.592, 2.491, 37.532]], "species": ["Ti", "Ti", "Ti", "Re", "Re", "Re", "Si", "Ti", "Ti", "Ti", "Re", "Re", "Si", "Si", "Si", "Ti", "Si", "Si", "Si", "Si", "Si", "Si", "Si", "Si", "Si", "Si", "Si", "Si", "Si", "Si", "Si", "Si", "Si", "Si", "Si", "Si", "Si", "Si", "Si", "Si", "Si", "Si", "Si", "Si", "Si", "Si", "Si", "Si", "Si", "Si", "Si", "Si", "Si", "Si", "Si", "Ti", "Ti", "Si", "Si", "Si", "Si", "Si", "Re", "Re", "Re", "Ti", "Ti", "Ti", "Re", "Ti", "Ti", "Re", "Re", "Ti", "Ti", "Ti", "Ti", "Re", "Re", "Re", "Ti", "Ti", "Ti", "Re", "Re", "Re", "Ti", "Ti", "Ti", "Re", "Re", "Re"], "cartesian_positions_angstrom": [[-2.103, 3.452, -14.116], [-7.101, -0.096, -14.032], [-4.592, 1.709, -13.971], [-1.994, 0.756, -13.942], [-4.607, 4.417, -13.897], [-7.174, 2.627, -13.873], [-0.844, 4.317, -12.133], [-3.231, -0.034, -11.913], [-0.756, 1.631, -11.852], [-5.903, 3.516, -11.77], [-3.238, 2.685, -11.69], [-5.817, 0.761, -11.626], [-4.434, 4.533, -9.924], [-7.277, 5.248, -9.846], [-4.56, 1.815, -9.831], [-1.783, 4.053, -9.749], [-7.05, 2.201, -9.758], [-2.121, 1.273, -9.643], [-7.548, 4.165, -7.693], [-3.84, 4.048, -7.673], [-5.724, 2.617, -7.729], [-1.844, 2.68, -7.646], [-5.783, 1.349, -5.765], [-1.922, 1.354, -5.735], [-3.858, 0.012, -5.789], [-0.002, 0.017, -5.751], [-3.846, 4.08, -3.846], [0.0, 4.08, -3.846], [-1.923, 2.72, -3.846], [-5.77, 2.72, -3.846], [-1.923, 1.36, -1.923], [-5.77, 1.36, -1.923], [0.0, 0.0, -1.923], [-3.846, 0.0, -1.923], [0.0, 4.08, 0.0], [-3.846, 4.08, 0.0], [-5.77, 2.72, 0.0], [-1.923, 2.72, 0.0], [-5.77, 1.36, 1.923], [-1.923, 1.36, 1.923], [-3.846, 0.0, 1.923], [0.0, 0.0, 1.923], [-3.846, 4.08, 3.846], [0.0, 4.08, 3.846], [-1.923, 2.72, 3.846], [-5.77, 2.72, 3.846], [-3.952, 4.069, 7.795], [-1.958, 1.425, 5.868], [-5.803, 1.35, 5.732], [-0.051, 0.016, 5.739], [-3.86, -0.01, 5.818], [-7.676, 4.266, 7.761], [-5.863, 2.704, 7.635], [-1.865, 2.813, 7.886], [-5.107, 0.48, 9.117], [-7.613, 1.21, 8.961], [-3.774, 4.156, 10.6], [-1.288, 5.21, 10.627], [-6.487, 5.023, 10.838], [-6.446, 2.456, 10.741], [-1.398, 2.679, 10.601], [-3.808, 1.423, 10.888], [-7.84, 1.357, 12.467], [-2.72, 5.134, 12.68], [-5.238, 3.259, 12.623], [-7.865, 4.08, 12.799], [-2.686, 2.412, 12.887], [-5.254, 5.968, 12.892], [-1.42, 3.279, 14.886], [-6.558, 2.343, 14.92], [-1.417, 5.984, 14.919], [-6.566, 5.061, 14.86], [-3.997, 1.464, 14.905], [-3.997, 4.179, 14.96], [-7.842, 4.174, 17.063], [-5.284, 5.989, 17.081], [-2.717, 2.362, 17.078], [-7.847, 1.457, 17.04], [-5.288, 3.266, 17.067], [-2.714, 5.085, 17.063], [-6.569, 2.362, 19.23], [-4.009, 4.181, 19.231], [-1.436, 5.994, 19.222], [-6.572, 5.087, 19.226], [-4.007, 1.46, 19.234], [-1.436, 3.275, 19.233], [-5.285, 6.004, 21.41], [-2.739, 2.362, 21.384], [-7.839, 4.18, 21.377], [-5.285, 3.294, 21.415], [-2.738, 5.071, 21.388], [-7.843, 1.458, 21.394]]}}, {"contact_face": "(210)", "contact_strains_percent": [1.2, -4.0], "area_angstrom2": 62.8, "formula": "Re24Si75Ti30", "electron_barrier_eV": 0.23, "hole_barrier_eV": 0.88, "interface_energy_J_per_m2": 0.39, "depth_of_the_deepest_atom_whose_bonding_differs_from_the_bulks_angstrom": 4.1, "k_mesh": [4, 4, 1], "largest_force_eV_per_angstrom": 0.1, "relaxation_settled": true, "thickest_mixed_layer_angstrom": 3.0, "contact_atoms": 54, "contact_atoms_over_3.6_angstrom_from_the_semiconductors": 26, "structure_from_the_learned_potential": {"lattice_angstrom": [[3.846, 5.44, 0.0], [-7.693, 5.44, 0.0], [1.579, -5.292, 35.395]], "species": ["Ti", "Ti", "Ti", "Re", "Re", "Re", "Ti", "Ti", "Ti", "Re", "Re", "Re", "Ti", "Ti", "Ti", "Si", "Si", "Si", "Si", "Si", "Si", "Si", "Ti", "Ti", "Si", "Si", "Si", "Si", "Si", "Si", "Si", "Si", "Si", "Si", "Si", "Si", "Si", "Si", "Si", "Si", "Si", "Si", "Si", "Si", "Si", "Si", "Si", "Si", "Si", "Si", "Si", "Si", "Si", "Si", "Si", "Si", "Si", "Si", "Si", "Si", "Si", "Si", "Si", "Si", "Si", "Si", "Si", "Si", "Si", "Si", "Si", "Si", "Si", "Si", "Si", "Si", "Si", "Si", "Si", "Si", "Si", "Si", "Si", "Ti", "Si", "Si", "Si", "Si", "Ti", "Si", "Si", "Si", "Si", "Ti", "Ti", "Si", "Re", "Re", "Re", "Ti", "Ti", "Ti", "Re", "Re", "Re", "Ti", "Ti", "Ti", "Re", "Re", "Re", "Ti", "Ti", "Ti", "Re", "Re", "Re", "Ti", "Ti", "Ti", "Re", "Re", "Re", "Ti", "Ti", "Ti", "Re", "Re", "Re"], "cartesian_positions_angstrom": [[-6.273, 6.579, -15.387], [-3.699, 4.766, -15.334], [-1.156, 2.976, -15.343], [-3.883, 7.258, -14.579], [1.251, 3.64, -14.594], [-1.307, 5.462, -14.547], [-3.995, 9.81, -14.204], [-1.413, 8.004, -14.146], [1.138, 6.216, -14.121], [-0.297, 1.404, -13.241], [-5.421, 5.032, -13.21], [-2.891, 3.274, -13.072], [-0.35, 4.092, -12.393], [-5.578, 7.573, -12.404], [-2.966, 5.864, -12.354], [-3.063, 8.412, -12.327], [-0.476, 6.697, -12.197], [2.074, 4.739, -12.285], [-7.117, 5.323, -11.567], [-1.606, 2.071, -11.43], [-4.509, 3.856, -11.254], [0.069, 5.176, -9.933], [-3.654, 8.334, -9.884], [-2.142, 3.96, -9.914], [-1.745, 6.708, -9.922], [-5.821, 7.014, -9.723], [-3.944, 5.63, -9.574], [1.816, 6.606, -9.358], [-7.621, 5.59, -9.291], [-1.869, 8.084, -7.799], [-0.028, 4.059, -7.776], [1.962, 2.789, -7.706], [-3.871, 4.121, -7.703], [-1.967, 2.714, -7.59], [-3.743, 9.498, -7.537], [-1.924, 6.808, -5.807], [-5.723, 6.831, -5.789], [-1.96, 1.315, -5.725], [-3.83, 5.446, -5.766], [0.037, 0.06, -5.712], [-0.044, 5.405, -5.814], [-3.846, 4.08, -3.846], [-3.846, 9.519, -3.846], [0.0, 4.08, -3.846], [-1.923, 8.159, -3.846], [1.923, 2.72, -3.846], [-1.923, 2.72, -3.846], [-1.923, 6.8, -1.923], [-5.77, 6.8, -1.923], [-1.923, 1.36, -1.923], [-3.846, 5.44, -1.923], [0.0, 0.0, -1.923], [0.0, 5.44, -1.923], [-3.846, 4.08, 0.0], [-3.846, 9.519, 0.0], [0.0, 4.08, 0.0], [-1.923, 8.159, 0.0], [1.923, 2.72, 0.0], [-1.923, 2.72, 0.0], [-1.923, 6.8, 1.923], [-5.77, 6.8, 1.923], [-1.923, 1.36, 1.923], [-3.846, 5.44, 1.923], [0.0, 0.0, 1.923], [0.0, 5.44, 1.923], [-3.846, 4.08, 3.846], [-3.846, 9.519, 3.846], [0.0, 4.08, 3.846], [-1.923, 8.159, 3.846], [1.923, 2.72, 3.846], [-1.923, 2.72, 3.846], [-1.922, 6.764, 5.747], [-5.758, 6.794, 5.765], [-1.943, 1.414, 5.82], [-3.846, 5.41, 5.787], [-0.022, 0.074, 5.678], [0.006, 5.419, 5.846], [-3.897, 9.497, 7.478], [1.828, 2.791, 7.627], [-1.94, 2.716, 7.813], [-3.874, 4.09, 7.755], [-0.058, 4.213, 7.967], [-2.014, 8.168, 7.615], [-0.262, 6.895, 8.849], [-3.748, 10.889, 9.289], [1.758, 1.6, 9.648], [-3.89, 5.462, 9.651], [-1.851, 1.191, 9.862], [-3.604, 8.01, 9.824], [0.804, 4.441, 10.458], [-1.518, 5.56, 10.495], [-1.528, 8.029, 11.118], [3.272, 4.484, 11.318], [-2.96, 3.323, 11.476], [-5.735, 5.206, 11.457], [-0.649, 1.802, 11.89], [1.806, 2.477, 11.958], [-3.267, 6.031, 12.133], [-0.703, 4.199, 12.315], [-0.804, 6.678, 13.103], [-3.368, 8.473, 13.012], [1.652, 5.011, 13.098], [0.301, 0.204, 13.533], [-4.8, 3.807, 13.541], [-2.264, 2.048, 13.746], [-4.978, 6.354, 14.269], [-2.43, 4.544, 14.386], [0.202, 2.722, 14.404], [-2.55, 7.06, 15.05], [2.6, 3.446, 15.029], [0.028, 5.252, 15.127], [-2.651, 9.616, 15.749], [2.498, 5.991, 15.818], [-0.113, 7.822, 15.823], [-4.091, 4.907, 16.452], [1.072, 1.257, 16.444], [-1.505, 3.082, 16.505], [-4.2, 7.446, 17.167], [0.949, 3.809, 17.2], [-1.643, 5.631, 17.191], [-1.773, 8.179, 17.914], [3.38, 4.541, 17.925], [0.812, 6.35, 17.931], [-5.746, 5.258, 18.591], [-0.606, 1.618, 18.609], [-3.188, 3.438, 18.587], [-3.3, 6.018, 19.268], [1.85, 2.378, 19.29], [-0.714, 4.184, 19.267]]}, "structure_relaxed_in_r2scan": {"lattice_angstrom": [[3.846, 5.44, 0.0], [-7.693, 5.44, 0.0], [1.596, -5.238, 35.49]], "species": ["Ti", "Ti", "Ti", "Re", "Re", "Re", "Ti", "Ti", "Ti", "Re", "Re", "Re", "Ti", "Ti", "Ti", "Si", "Si", "Si", "Si", "Si", "Si", "Si", "Ti", "Ti", "Si", "Si", "Si", "Si", "Si", "Si", "Si", "Si", "Si", "Si", "Si", "Si", "Si", "Si", "Si", "Si", "Si", "Si", "Si", "Si", "Si", "Si", "Si", "Si", "Si", "Si", "Si", "Si", "Si", "Si", "Si", "Si", "Si", "Si", "Si", "Si", "Si", "Si", "Si", "Si", "Si", "Si", "Si", "Si", "Si", "Si", "Si", "Si", "Si", "Si", "Si", "Si", "Si", "Si", "Si", "Si", "Si", "Si", "Si", "Ti", "Si", "Si", "Si", "Si", "Ti", "Si", "Si", "Si", "Si", "Ti", "Ti", "Si", "Re", "Re", "Re", "Ti", "Ti", "Ti", "Re", "Re", "Re", "Ti", "Ti", "Ti", "Re", "Re", "Re", "Ti", "Ti", "Ti", "Re", "Re", "Re", "Ti", "Ti", "Ti", "Re", "Re", "Re", "Ti", "Ti", "Ti", "Re", "Re", "Re"], "cartesian_positions_angstrom": [[-6.296, 6.562, -15.401], [-3.718, 4.73, -15.359], [-1.168, 2.948, -15.365], [-3.902, 7.231, -14.611], [1.248, 3.621, -14.608], [-1.326, 5.426, -14.581], [-4.004, 9.783, -14.204], [-1.436, 7.978, -14.179], [1.13, 6.194, -14.124], [-0.296, 1.387, -13.222], [-5.428, 5.01, -13.213], [-2.92, 3.253, -13.081], [-0.386, 4.05, -12.406], [-5.599, 7.532, -12.45], [-2.985, 5.82, -12.403], [-3.068, 8.363, -12.337], [-0.526, 6.656, -12.251], [2.05, 4.698, -12.27], [-7.128, 5.268, -11.558], [-1.629, 2.057, -11.436], [-4.518, 3.836, -11.228], [0.084, 5.206, -9.946], [-3.582, 8.38, -9.869], [-2.104, 4.01, -9.939], [-1.712, 6.763, -10.061], [-5.764, 6.998, -9.739], [-3.882, 5.626, -9.565], [1.856, 6.61, -9.344], [-7.573, 5.592, -9.258], [-1.895, 8.075, -7.784], [-0.023, 4.06, -7.779], [1.967, 2.795, -7.705], [-3.891, 4.112, -7.698], [-1.971, 2.716, -7.573], [-3.74, 9.494, -7.472], [-1.922, 6.804, -5.797], [-5.718, 6.842, -5.793], [-1.972, 1.32, -5.719], [-3.83, 5.439, -5.763], [0.028, 0.084, -5.698], [-0.044, 5.392, -5.812], [-3.846, 4.08, -3.846], [-3.846, 9.519, -3.846], [0.0, 4.08, -3.846], [-1.923, 8.159, -3.846], [1.923, 2.72, -3.846], [-1.923, 2.72, -3.846], [-1.923, 6.8, -1.923], [-5.77, 6.8, -1.923], [-1.923, 1.36, -1.923], [-3.846, 5.44, -1.923], [0.0, 0.0, -1.923], [0.0, 5.44, -1.923], [-3.846, 4.08, 0.0], [-3.846, 9.519, 0.0], [0.0, 4.08, 0.0], [-1.923, 8.159, 0.0], [1.923, 2.72, 0.0], [-1.923, 2.72, 0.0], [-1.923, 6.8, 1.923], [-5.77, 6.8, 1.923], [-1.923, 1.36, 1.923], [-3.846, 5.44, 1.923], [0.0, 0.0, 1.923], [0.0, 5.44, 1.923], [-3.846, 4.08, 3.846], [-3.846, 9.519, 3.846], [0.0, 4.08, 3.846], [-1.923, 8.159, 3.846], [1.923, 2.72, 3.846], [-1.923, 2.72, 3.846], [-1.927, 6.773, 5.749], [-5.776, 6.796, 5.77], [-1.96, 1.393, 5.803], [-3.855, 5.416, 5.779], [-0.034, 0.054, 5.689], [-0.013, 5.396, 5.828], [-3.889, 9.489, 7.506], [1.821, 2.781, 7.642], [-1.939, 2.684, 7.791], [-3.876, 4.067, 7.723], [-0.066, 4.225, 7.942], [-2.015, 8.139, 7.639], [-0.233, 6.867, 8.934], [-3.757, 10.908, 9.31], [1.721, 1.617, 9.666], [-3.87, 5.335, 9.682], [-1.806, 1.27, 9.968], [-3.607, 7.865, 9.895], [0.825, 4.662, 10.558], [-1.552, 5.519, 10.501], [-1.52, 8.082, 11.154], [3.33, 4.484, 11.33], [-2.945, 3.372, 11.525], [-5.69, 5.267, 11.506], [-0.62, 1.857, 11.958], [1.811, 2.526, 11.929], [-3.244, 6.068, 12.178], [-0.685, 4.244, 12.366], [-0.774, 6.711, 13.129], [-3.34, 8.494, 13.066], [1.687, 5.035, 13.134], [0.333, 0.231, 13.565], [-4.775, 3.848, 13.578], [-2.264, 2.092, 13.778], [-4.96, 6.393, 14.332], [-2.413, 4.591, 14.436], [0.208, 2.761, 14.444], [-2.52, 7.109, 15.112], [2.62, 3.497, 15.092], [0.044, 5.298, 15.175], [-2.634, 9.657, 15.792], [2.509, 6.022, 15.85], [-0.102, 7.862, 15.856], [-4.085, 4.942, 16.495], [1.081, 1.29, 16.491], [-1.502, 3.105, 16.551], [-4.188, 7.491, 17.239], [0.953, 3.835, 17.251], [-1.632, 5.669, 17.253], [-1.745, 8.221, 17.985], [3.389, 4.584, 17.988], [0.825, 6.392, 18.001], [-5.731, 5.291, 18.66], [-0.599, 1.641, 18.667], [-3.18, 3.475, 18.648], [-3.294, 6.042, 19.346], [1.851, 2.4, 19.357], [-0.714, 4.217, 19.339]]}}, {"contact_face": "(111)", "contact_strains_percent": [1.2, -0.9], "area_angstrom2": 83.7, "formula": "Re38Si104Ti39", "electron_barrier_eV": 0.33, "hole_barrier_eV": 0.78, "interface_energy_J_per_m2": 0.49, "rough_electron_barriers_at_the_semiconductors_upper_and_lower_faces_from_the_field_in_its_middle_eV": [0.42, 0.25], "depth_of_the_deepest_atom_whose_bonding_differs_from_the_bulks_angstrom": 3.8, "k_mesh": [4, 4, 1], "largest_force_eV_per_angstrom": 0.22, "relaxation_settled": true, "thickest_mixed_layer_angstrom": 2.9, "contact_atoms": 77, "contact_atoms_over_3.6_angstrom_from_the_semiconductors": 43, "structure_from_the_learned_potential": {"lattice_angstrom": [[-7.693, 0.0, 0.0], [-3.846, -10.879, 0.0], [-2.628, -3.952, 37.243]], "species": ["Ti", "Ti", "Ti", "Ti", "Ti", "Re", "Re", "Re", "Re", "Re", "Ti", "Ti", "Ti", "Ti", "Ti", "Si", "Re", "Re", "Re", "Re", "Si", "Si", "Si", "Si", "Si", "Si", "Si", "Ti", "Si", "Si", "Si", "Si", "Si", "Ti", "Si", "Si", "Si", "Si", "Si", "Si", "Si", "Si", "Si", "Si", "Si", "Si", "Si", "Si", "Si", "Si", "Si", "Si", "Si", "Si", "Si", "Si", "Si", "Si", "Si", "Si", "Si", "Si", "Si", "Si", "Si", "Si", "Si", "Si", "Si", "Si", "Si", "Si", "Si", "Si", "Si", "Si", "Si", "Si", "Si", "Si", "Si", "Si", "Si", "Si", "Si", "Si", "Si", "Si", "Si", "Si", "Si", "Si", "Si", "Si", "Si", "Si", "Si", "Si", "Si", "Si", "Si", "Si", "Si", "Si", "Si", "Si", "Si", "Si", "Si", "Si", "Si", "Si", "Si", "Si", "Ti", "Si", "Si", "Ti", "Si", "Si", "Si", "Si", "Si", "Si", "Si", "Si", "Re", "Re", "Re", "Re", "Si", "Ti", "Ti", "Ti", "Ti", "Ti", "Re", "Re", "Re", "Re", "Re", "Ti", "Ti", "Ti", "Ti", "Ti", "Re", "Re", "Re", "Re", "Re", "Ti", "Ti", "Ti", "Ti", "Ti", "Re", "Re", "Re", "Re", "Re", "Ti", "Ti", "Ti", "Ti", "Ti", "Re", "Re", "Re", "Re", "Re", "Ti", "Ti", "Ti", "Ti", "Ti", "Re", "Re", "Re", "Re", "Re"], "cartesian_positions_angstrom": [[-8.274, -10.335, -15.148], [-4.433, -8.154, -15.096], [-8.265, -5.978, -15.083], [-4.454, -3.761, -15.007], [-8.216, -1.617, -14.981], [-1.814, -3.783, -14.17], [-5.745, -5.962, -14.156], [-9.563, -8.196, -14.161], [-5.715, -10.336, -14.134], [-5.687, -1.568, -13.905], [-3.158, -5.962, -13.468], [-6.976, -8.146, -13.326], [-3.097, -1.665, -13.247], [-10.87, -10.277, -13.18], [-6.959, -3.836, -13.082], [-8.23, -10.24, -12.623], [-4.485, -8.065, -12.218], [-8.365, -6.139, -12.191], [-4.318, -3.866, -12.165], [-8.262, -1.568, -12.025], [-1.713, -3.981, -11.838], [-5.841, -6.066, -11.77], [-9.695, -8.173, -11.73], [-5.674, -10.273, -11.738], [-5.712, -1.841, -11.442], [-3.196, -6.109, -11.068], [-2.698, -2.169, -10.692], [-7.343, -8.604, -10.501], [-4.115, -0.38, -9.947], [-7.612, -0.109, -10.013], [-4.86, -8.924, -9.909], [-7.694, -5.462, -9.914], [-5.605, -4.099, -9.979], [-7.796, -2.738, -9.716], [-9.612, -9.558, -9.651], [-3.882, -5.374, -9.042], [-9.761, -4.007, -9.161], [-5.8, -8.202, -7.805], [-1.874, -2.504, -7.439], [-7.603, -1.204, -7.725], [-3.898, -1.307, -7.751], [-7.695, -6.78, -7.873], [-5.762, -2.757, -7.803], [-9.594, -8.204, -7.714], [-3.851, -6.942, -7.422], [-9.577, -9.496, -5.757], [-5.814, -9.535, -5.828], [-5.793, -4.069, -5.819], [-1.88, -4.095, -5.723], [-7.671, -5.481, -5.838], [-3.852, -5.398, -5.687], [-3.878, -0.022, -5.781], [0.019, 0.073, -5.763], [-7.693, -6.8, -3.846], [-3.846, -6.8, -3.846], [-3.846, -1.36, -3.846], [-7.693, -1.36, -3.846], [-5.77, -2.72, -3.846], [-1.923, -2.72, -3.846], [-5.77, -8.159, -3.846], [-9.616, -8.159, -3.846], [-5.77, -4.08, -1.923], [-1.923, -4.08, -1.923], [-5.77, -9.519, -1.923], [-9.616, -9.519, -1.923], [-3.846, 0.0, -1.923], [0.0, 0.0, -1.923], [-3.846, -5.44, -1.923], [-7.693, -5.44, -1.923], [-3.846, -1.36, 0.0], [-7.693, -1.36, 0.0], [-3.846, -6.8, 0.0], [-7.693, -6.8, 0.0], [-5.77, -8.159, 0.0], [-9.616, -8.159, 0.0], [-1.923, -2.72, 0.0], [-5.77, -2.72, 0.0], [-5.77, -9.519, 1.923], [-9.616, -9.519, 1.923], [-1.923, -4.08, 1.923], [-5.77, -4.08, 1.923], [-3.846, -5.44, 1.923], [-7.693, -5.44, 1.923], [0.0, 0.0, 1.923], [-3.846, 0.0, 1.923], [-3.846, -6.8, 3.846], [-7.693, -6.8, 3.846], [-7.693, -1.36, 3.846], [-3.846, -1.36, 3.846], [-1.923, -2.72, 3.846], [-5.77, -2.72, 3.846], [-9.616, -8.159, 3.846], [-5.77, -8.159, 3.846], [-1.942, -4.101, 5.685], [-5.807, -4.051, 5.853], [-9.577, -9.54, 5.723], [-5.761, -9.534, 5.84], [0.041, 0.006, 5.828], [-3.838, -0.0, 5.747], [-7.715, -5.451, 5.805], [-3.885, -5.426, 5.729], [-1.886, -2.57, 7.407], [-3.882, -6.931, 7.504], [-3.84, -1.313, 7.681], [-7.696, -6.8, 7.751], [-9.684, -8.308, 7.685], [-5.715, -2.725, 7.866], [-5.8, -8.211, 7.84], [-7.7, -1.248, 7.855], [-1.633, -4.173, 8.97], [-3.484, -5.51, 9.225], [-9.793, -9.916, 9.495], [-7.545, -10.794, 9.58], [-7.458, -5.358, 9.807], [-8.012, -8.184, 9.841], [-5.34, -4.165, 9.887], [-1.107, -0.334, 9.918], [-6.035, -1.46, 10.214], [-5.386, -8.852, 10.188], [-10.216, -7.246, 10.651], [-2.038, -3.28, 11.003], [-3.296, -1.202, 11.627], [-11.053, -10.046, 11.645], [-6.698, -7.414, 11.746], [-7.064, -3.395, 11.773], [-3.339, -5.426, 11.848], [-8.388, -5.587, 12.134], [-4.506, -3.296, 12.142], [-0.725, -1.31, 12.135], [-4.364, -7.799, 12.221], [-8.321, -9.828, 12.537], [-5.747, -9.943, 13.171], [-5.744, -5.501, 13.192], [-9.593, -7.702, 13.233], [-5.825, -1.203, 13.199], [-1.934, -3.434, 13.412], [-3.24, -1.164, 14.066], [-10.866, -9.924, 14.077], [-7.038, -7.764, 14.104], [-7.053, -3.389, 14.148], [-3.206, -5.569, 14.202], [-0.656, -1.207, 15.029], [-4.48, -7.749, 15.034], [-8.303, -5.582, 15.058], [-4.504, -3.358, 15.052], [-8.327, -9.908, 15.107], [-9.604, -7.733, 15.918], [-5.758, -5.567, 15.894], [-1.923, -3.382, 15.95], [-5.781, -1.213, 15.876], [-5.744, -9.919, 15.869], [-3.211, -1.196, 16.822], [-10.894, -9.917, 16.816], [-7.033, -7.74, 16.83], [-3.204, -5.569, 16.859], [-7.044, -3.393, 16.841], [-8.334, -9.907, 17.721], [-4.475, -7.746, 17.705], [-8.32, -5.576, 17.73], [-4.485, -3.387, 17.71], [-0.648, -1.216, 17.69], [-1.928, -3.4, 18.627], [-5.774, -1.214, 18.599], [-5.768, -9.91, 18.6], [-9.611, -7.733, 18.634], [-5.762, -5.575, 18.628], [-3.218, -1.216, 19.506], [-10.904, -9.923, 19.51], [-7.051, -7.73, 19.544], [-3.188, -5.572, 19.562], [-7.054, -3.411, 19.504], [-8.338, -5.574, 20.445], [-4.481, -3.41, 20.399], [-0.652, -1.234, 20.37], [-8.35, -9.898, 20.39], [-4.473, -7.729, 20.403], [-1.938, -3.414, 21.362], [-5.774, -1.217, 21.289], [-5.78, -9.917, 21.26], [-9.607, -7.725, 21.405], [-5.761, -5.587, 21.359]]}, "structure_relaxed_in_r2scan": {"lattice_angstrom": [[-7.693, 0.0, 0.0], [-3.846, -10.879, 0.0], [-2.568, -3.996, 37.272]], "species": ["Ti", "Ti", "Ti", "Ti", "Ti", "Re", "Re", "Re", "Re", "Re", "Ti", "Ti", "Ti", "Ti", "Ti", "Si", "Re", "Re", "Re", "Re", "Si", "Si", "Si", "Si", "Si", "Si", "Si", "Ti", "Si", "Si", "Si", "Si", "Si", "Ti", "Si", "Si", "Si", "Si", "Si", "Si", "Si", "Si", "Si", "Si", "Si", "Si", "Si", "Si", "Si", "Si", "Si", "Si", "Si", "Si", "Si", "Si", "Si", "Si", "Si", "Si", "Si", "Si", "Si", "Si", "Si", "Si", "Si", "Si", "Si", "Si", "Si", "Si", "Si", "Si", "Si", "Si", "Si", "Si", "Si", "Si", "Si", "Si", "Si", "Si", "Si", "Si", "Si", "Si", "Si", "Si", "Si", "Si", "Si", "Si", "Si", "Si", "Si", "Si", "Si", "Si", "Si", "Si", "Si", "Si", "Si", "Si", "Si", "Si", "Si", "Si", "Si", "Si", "Si", "Si", "Ti", "Si", "Si", "Ti", "Si", "Si", "Si", "Si", "Si", "Si", "Si", "Si", "Re", "Re", "Re", "Re", "Si", "Ti", "Ti", "Ti", "Ti", "Ti", "Re", "Re", "Re", "Re", "Re", "Ti", "Ti", "Ti", "Ti", "Ti", "Re", "Re", "Re", "Re", "Re", "Ti", "Ti", "Ti", "Ti", "Ti", "Re", "Re", "Re", "Re", "Re", "Ti", "Ti", "Ti", "Ti", "Ti", "Re", "Re", "Re", "Re", "Re", "Ti", "Ti", "Ti", "Ti", "Ti", "Re", "Re", "Re", "Re", "Re"], "cartesian_positions_angstrom": [[-8.293, -10.334, -15.186], [-4.448, -8.149, -15.114], [-8.263, -5.963, -15.104], [-4.458, -3.766, -15.05], [-8.234, -1.607, -15.03], [-1.835, -3.784, -14.213], [-5.729, -5.957, -14.169], [-9.565, -8.191, -14.181], [-5.75, -10.328, -14.142], [-5.696, -1.565, -13.952], [-3.166, -5.974, -13.492], [-6.974, -8.123, -13.345], [-3.092, -1.676, -13.303], [-10.914, -10.271, -13.223], [-6.969, -3.82, -13.14], [-8.264, -10.22, -12.691], [-4.485, -8.057, -12.179], [-8.376, -6.122, -12.216], [-4.312, -3.862, -12.189], [-8.256, -1.58, -12.021], [-1.72, -3.981, -11.897], [-5.879, -6.069, -11.757], [-9.718, -8.142, -11.759], [-5.655, -10.284, -11.747], [-5.72, -1.874, -11.496], [-3.22, -6.079, -11.084], [-2.727, -2.244, -10.71], [-7.428, -8.702, -10.601], [-4.19, -0.456, -10.024], [-7.66, -0.154, -9.99], [-4.948, -8.994, -9.882], [-7.585, -5.506, -9.95], [-5.547, -4.207, -9.996], [-7.762, -2.828, -9.746], [-9.674, -9.544, -9.716], [-3.824, -5.399, -9.008], [-9.691, -4.073, -9.131], [-5.799, -8.22, -7.782], [-1.869, -2.482, -7.475], [-7.59, -1.206, -7.723], [-3.916, -1.308, -7.778], [-7.697, -6.792, -7.885], [-5.774, -2.779, -7.818], [-9.6, -8.231, -7.73], [-3.85, -6.966, -7.384], [-9.567, -9.502, -5.759], [-5.805, -9.544, -5.815], [-5.804, -4.066, -5.821], [-1.885, -4.071, -5.742], [-7.685, -5.486, -5.845], [-3.852, -5.385, -5.681], [-3.871, -0.037, -5.787], [0.032, 0.068, -5.759], [-7.693, -6.8, -3.846], [-3.846, -6.8, -3.846], [-3.846, -1.36, -3.846], [-7.693, -1.36, -3.846], [-5.77, -2.72, -3.846], [-1.923, -2.72, -3.846], [-5.77, -8.159, -3.846], [-9.616, -8.159, -3.846], [-5.77, -4.08, -1.923], [-1.923, -4.08, -1.923], [-5.77, -9.519, -1.923], [-9.616, -9.519, -1.923], [-3.846, 0.0, -1.923], [0.0, 0.0, -1.923], [-3.846, -5.44, -1.923], [-7.693, -5.44, -1.923], [-3.846, -1.36, 0.0], [-7.693, -1.36, 0.0], [-3.846, -6.8, 0.0], [-7.693, -6.8, 0.0], [-5.77, -8.159, 0.0], [-9.616, -8.159, 0.0], [-1.923, -2.72, 0.0], [-5.77, -2.72, 0.0], [-5.77, -9.519, 1.923], [-9.616, -9.519, 1.923], [-1.923, -4.08, 1.923], [-5.77, -4.08, 1.923], [-3.846, -5.44, 1.923], [-7.693, -5.44, 1.923], [0.0, 0.0, 1.923], [-3.846, 0.0, 1.923], [-3.846, -6.8, 3.846], [-7.693, -6.8, 3.846], [-7.693, -1.36, 3.846], [-3.846, -1.36, 3.846], [-1.923, -2.72, 3.846], [-5.77, -2.72, 3.846], [-9.616, -8.159, 3.846], [-5.77, -8.159, 3.846], [-1.962, -4.092, 5.693], [-5.809, -4.044, 5.844], [-9.571, -9.525, 5.732], [-5.766, -9.524, 5.839], [0.042, 0.018, 5.825], [-3.835, 0.001, 5.742], [-7.728, -5.432, 5.784], [-3.897, -5.436, 5.737], [-1.882, -2.552, 7.418], [-3.91, -6.934, 7.524], [-3.845, -1.282, 7.691], [-7.723, -6.762, 7.737], [-9.691, -8.29, 7.696], [-5.72, -2.717, 7.855], [-5.846, -8.213, 7.841], [-7.686, -1.223, 7.858], [-1.674, -4.142, 9.006], [-3.508, -5.504, 9.244], [-9.772, -9.846, 9.585], [-7.55, -10.759, 9.613], [-7.491, -5.342, 9.784], [-7.987, -8.141, 9.867], [-5.372, -4.139, 9.838], [-1.052, -0.322, 9.928], [-6.066, -1.423, 10.365], [-5.434, -8.849, 10.204], [-10.17, -7.196, 10.708], [-2.076, -3.239, 11.032], [-3.346, -1.15, 11.646], [-11.01, -10.07, 11.725], [-6.62, -7.376, 11.761], [-7.071, -3.464, 11.844], [-3.363, -5.414, 11.901], [-8.362, -5.627, 12.136], [-4.524, -3.283, 12.127], [-0.698, -1.357, 12.127], [-4.323, -7.818, 12.25], [-8.304, -9.843, 12.654], [-5.697, -9.94, 13.24], [-5.726, -5.52, 13.26], [-9.581, -7.697, 13.307], [-5.816, -1.211, 13.268], [-1.928, -3.452, 13.443], [-3.219, -1.178, 14.091], [-10.838, -9.929, 14.134], [-7.021, -7.783, 14.124], [-7.052, -3.398, 14.202], [-3.189, -5.59, 14.241], [-0.644, -1.217, 15.079], [-4.466, -7.759, 15.082], [-8.298, -5.586, 15.103], [-4.492, -3.373, 15.092], [-8.302, -9.917, 15.182], [-9.582, -7.752, 15.959], [-5.753, -5.585, 15.929], [-1.915, -3.401, 15.968], [-5.758, -1.232, 15.934], [-5.726, -9.938, 15.918], [-3.181, -1.218, 16.848], [-10.872, -9.934, 16.852], [-7.009, -7.758, 16.856], [-3.186, -5.584, 16.882], [-7.026, -3.405, 16.863], [-8.297, -9.933, 17.766], [-4.454, -7.763, 17.749], [-8.303, -5.592, 17.764], [-4.46, -3.409, 17.75], [-0.611, -1.235, 17.742], [-1.901, -3.424, 18.643], [-5.737, -1.244, 18.629], [-5.72, -9.936, 18.632], [-9.579, -7.758, 18.65], [-5.733, -5.601, 18.647], [-3.171, -1.244, 19.511], [-10.852, -9.949, 19.521], [-7.014, -7.762, 19.537], [-3.162, -5.596, 19.552], [-7.017, -3.432, 19.507], [-8.296, -5.607, 20.451], [-4.44, -3.442, 20.423], [-0.604, -1.264, 20.399], [-8.302, -9.939, 20.414], [-4.43, -7.762, 20.416], [-1.893, -3.441, 21.362], [-5.725, -1.252, 21.304], [-5.725, -9.95, 21.285], [-9.546, -7.751, 21.395], [-5.716, -5.612, 21.353]]}}, {"contact_face": "(100)", "contact_strains_percent": [1.2, -4.6], "area_angstrom2": 83.7, "formula": "Re45Si104Ti40", "electron_barrier_eV": 0.45, "hole_barrier_eV": 0.67, "interface_energy_J_per_m2": 0.58, "rough_electron_barriers_at_the_semiconductors_upper_and_lower_faces_from_the_field_in_its_middle_eV": [0.32, 0.57], "depth_of_the_deepest_atom_whose_bonding_differs_from_the_bulks_angstrom": 3.9, "k_mesh": [4, 4, 1], "largest_force_eV_per_angstrom": 0.077, "relaxation_settled": true, "thickest_mixed_layer_angstrom": 2.1, "contact_atoms": 85, "contact_atoms_over_3.6_angstrom_from_the_semiconductors": 45, "structure_from_the_learned_potential": {"lattice_angstrom": [[7.693, 5.44, 0.0], [-7.693, 5.44, 0.0], [-2.116, -3.025, 38.655]], "species": ["Re", "Re", "Re", "Re", "Re", "Re", "Re", "Re", "Re", "Ti", "Ti", "Ti", "Ti", "Ti", "Ti", "Ti", "Ti", "Ti", "Re", "Re", "Re", "Re", "Re", "Re", "Re", "Re", "Re", "Si", "Si", "Si", "Si", "Si", "Si", "Si", "Si", "Si", "Ti", "Si", "Ti", "Si", "Si", "Si", "Si", "Si", "Si", "Si", "Si", "Si", "Si", "Si", "Si", "Si", "Si", "Si", "Si", "Si", "Si", "Si", "Si", "Si", "Si", "Si", "Si", "Si", "Si", "Si", "Si", "Si", "Si", "Si", "Si", "Si", "Si", "Si", "Si", "Si", "Si", "Si", "Si", "Si", "Si", "Si", "Si", "Si", "Si", "Si", "Si", "Si", "Si", "Si", "Si", "Si", "Si", "Si", "Si", "Si", "Si", "Si", "Si", "Si", "Si", "Si", "Si", "Si", "Si", "Si", "Si", "Si", "Si", "Si", "Si", "Si", "Si", "Si", "Si", "Si", "Si", "Si", "Si", "Si", "Si", "Si", "Si", "Si", "Ti", "Ti", "Si", "Si", "Si", "Si", "Si", "Si", "Si", "Si", "Si", "Re", "Re", "Re", "Re", "Re", "Re", "Re", "Re", "Re", "Ti", "Ti", "Ti", "Ti", "Ti", "Ti", "Ti", "Ti", "Ti", "Re", "Re", "Re", "Re", "Re", "Re", "Re", "Re", "Re", "Ti", "Ti", "Ti", "Ti", "Ti", "Ti", "Ti", "Ti", "Ti", "Re", "Re", "Re", "Re", "Re", "Re", "Re", "Re", "Re", "Ti", "Ti", "Ti", "Ti", "Ti", "Ti", "Ti", "Ti", "Ti"], "cartesian_positions_angstrom": [[-5.541, 5.197, -16.151], [-1.265, 5.807, -16.144], [1.306, 3.997, -16.139], [-2.976, 3.384, -16.154], [-3.826, 7.623, -16.138], [-0.407, 1.57, -16.147], [0.442, 8.219, -16.13], [3.01, 6.408, -16.132], [5.572, 4.593, -16.127], [2.583, 8.52, -14.601], [1.741, 1.882, -14.611], [-3.408, 5.503, -14.617], [-0.831, 3.692, -14.626], [0.88, 6.112, -14.574], [5.148, 6.705, -14.604], [-1.692, 7.92, -14.577], [3.436, 4.304, -14.558], [0.012, 10.332, -14.589], [-1.28, 5.797, -13.006], [-5.567, 5.215, -12.97], [1.313, 4.001, -12.955], [-0.366, 1.573, -12.998], [-3.828, 7.634, -12.948], [3.016, 6.418, -12.916], [-2.965, 3.376, -12.969], [0.413, 8.208, -12.906], [5.571, 4.587, -12.9], [2.554, 8.547, -11.846], [0.842, 6.069, -11.67], [5.246, 6.735, -11.782], [-3.437, 5.456, -11.794], [1.755, 1.911, -11.729], [-0.84, 3.692, -11.819], [3.424, 4.339, -11.621], [-1.715, 7.881, -11.685], [0.012, 10.344, -11.72], [-3.72, 2.632, -9.851], [0.311, 5.908, -9.323], [1.878, 9.631, -9.676], [-1.727, 7.044, -9.464], [3.459, 5.447, -9.422], [-5.724, 6.873, -9.435], [5.604, 6.409, -9.374], [-3.629, 5.686, -9.448], [1.847, 7.408, -8.294], [-0.025, 0.122, -9.339], [0.012, 4.14, -7.767], [-1.942, 2.773, -7.756], [1.915, 2.784, -7.565], [3.82, 4.121, -7.558], [-1.89, 8.305, -7.566], [-3.922, 4.132, -7.715], [0.183, 9.399, -7.608], [1.911, 6.832, -5.894], [-1.911, 6.8, -5.76], [-1.915, 1.383, -5.802], [1.919, 1.349, -5.731], [-3.848, 5.443, -5.759], [0.029, -0.011, -5.767], [0.004, 5.431, -5.778], [3.83, 5.504, -5.707], [-3.846, 4.08, -3.846], [0.0, 9.519, -3.846], [0.0, 4.08, -3.846], [3.846, 4.08, -3.846], [-1.923, 8.159, -3.846], [1.923, 2.72, -3.846], [1.923, 8.159, -3.846], [-1.923, 2.72, -3.846], [-1.923, 6.8, -1.923], [1.923, 1.36, -1.923], [1.923, 6.8, -1.923], [-1.923, 1.36, -1.923], [-7.693, 5.44, -1.923], [3.846, 5.44, -1.923], [-3.846, 5.44, -1.923], [0.0, 5.44, -1.923], [0.0, 9.519, 0.0], [3.846, 4.08, 0.0], [-3.846, 4.08, 0.0], [0.0, 4.08, 0.0], [1.923, 2.72, 0.0], [-1.923, 2.72, 0.0], [-1.923, 8.159, 0.0], [1.923, 8.159, 0.0], [1.923, 1.36, 1.923], [-1.923, 1.36, 1.923], [-1.923, 6.8, 1.923], [1.923, 6.8, 1.923], [3.846, 5.44, 1.923], [0.0, 5.44, 1.923], [-7.693, 5.44, 1.923], [-3.846, 5.44, 1.923], [3.846, 4.08, 3.846], [0.0, 4.08, 3.846], [0.0, 9.519, 3.846], [-3.846, 4.08, 3.846], [-1.923, 2.72, 3.846], [1.923, 8.159, 3.846], [1.923, 2.72, 3.846], [-1.923, 8.159, 3.846], [-1.94, 1.386, 5.906], [1.93, 6.782, 5.745], [1.915, 1.37, 5.794], [-1.934, 6.778, 5.722], [-0.008, 5.427, 5.791], [-3.829, 5.434, 5.765], [3.85, 5.432, 5.767], [-0.033, 0.042, 5.71], [-3.663, 3.983, 7.604], [1.983, 8.301, 7.525], [-0.031, 9.483, 7.525], [-0.127, 4.079, 7.751], [-1.963, 8.193, 7.565], [1.883, 2.798, 7.721], [3.851, 4.146, 7.749], [-1.899, 1.877, 8.343], [-3.975, 5.535, 9.358], [0.17, 5.796, 9.404], [-6.044, 6.556, 9.402], [-0.378, 10.879, 9.31], [4.129, 5.904, 9.33], [2.115, 7.087, 9.445], [-1.972, 6.835, 9.436], [-1.948, 4.123, 9.642], [0.912, 3.45, 10.252], [-0.419, 9.832, 11.597], [-3.821, 4.906, 11.706], [2.159, 7.894, 11.676], [4.709, 6.042, 11.664], [3.076, 3.692, 11.721], [-2.091, 7.34, 11.728], [0.42, 5.533, 11.821], [-1.197, 3.05, 11.786], [1.369, 1.291, 11.814], [-3.382, 2.768, 12.864], [-5.956, 4.59, 12.907], [0.029, 7.657, 12.938], [5.18, 3.995, 12.952], [-1.704, 5.198, 12.96], [0.909, 3.398, 12.971], [-0.823, 0.962, 12.979], [-4.206, 7.009, 13.006], [2.591, 5.803, 13.004], [-3.812, 4.887, 14.583], [2.18, 7.923, 14.57], [-0.389, 9.74, 14.581], [4.735, 6.112, 14.578], [-2.092, 7.315, 14.604], [-1.251, 3.083, 14.6], [3.036, 3.691, 14.608], [0.453, 5.515, 14.62], [1.323, 1.263, 14.62], [-3.384, 2.78, 16.13], [-5.945, 4.59, 16.132], [0.039, 7.623, 16.138], [-0.82, 0.968, 16.142], [5.168, 3.994, 16.141], [0.89, 3.386, 16.147], [2.601, 5.809, 16.144], [-1.677, 5.196, 16.151], [-4.233, 7.008, 16.149], [-0.388, 9.734, 17.738], [1.322, 1.27, 17.749], [3.031, 3.69, 17.745], [2.176, 7.921, 17.735], [-3.809, 4.895, 17.743], [-2.098, 7.316, 17.746], [4.74, 6.108, 17.737], [-1.244, 3.083, 17.746], [0.466, 5.503, 17.748], [5.167, 3.989, 19.328], [-0.816, 0.967, 19.326], [0.892, 3.383, 19.332], [0.037, 7.616, 19.326], [-5.945, 4.594, 19.328], [-4.236, 7.009, 19.33], [2.603, 5.802, 19.323], [-3.381, 2.781, 19.328], [-1.674, 5.196, 19.33], [-0.386, 9.733, 20.908], [1.322, 1.271, 20.923], [3.031, 3.686, 20.912], [2.176, 7.919, 20.904], [-3.807, 4.897, 20.919], [-2.099, 7.312, 20.914], [4.742, 6.106, 20.906], [-1.241, 3.084, 20.92], [0.466, 5.499, 20.912]]}, "structure_relaxed_in_r2scan": {"lattice_angstrom": [[7.693, 5.44, 0.0], [-7.693, 5.44, 0.0], [-2.076, -3.028, 38.628]], "species": ["Re", "Re", "Re", "Re", "Re", "Re", "Re", "Re", "Re", "Ti", "Ti", "Ti", "Ti", "Ti", "Ti", "Ti", "Ti", "Ti", "Re", "Re", "Re", "Re", "Re", "Re", "Re", "Re", "Re", "Si", "Si", "Si", "Si", "Si", "Si", "Si", "Si", "Si", "Ti", "Si", "Ti", "Si", "Si", "Si", "Si", "Si", "Si", "Si", "Si", "Si", "Si", "Si", "Si", "Si", "Si", "Si", "Si", "Si", "Si", "Si", "Si", "Si", "Si", "Si", "Si", "Si", "Si", "Si", "Si", "Si", "Si", "Si", "Si", "Si", "Si", "Si", "Si", "Si", "Si", "Si", "Si", "Si", "Si", "Si", "Si", "Si", "Si", "Si", "Si", "Si", "Si", "Si", "Si", "Si", "Si", "Si", "Si", "Si", "Si", "Si", "Si", "Si", "Si", "Si", "Si", "Si", "Si", "Si", "Si", "Si", "Si", "Si", "Si", "Si", "Si", "Si", "Si", "Si", "Si", "Si", "Si", "Si", "Si", "Si", "Si", "Si", "Ti", "Ti", "Si", "Si", "Si", "Si", "Si", "Si", "Si", "Si", "Si", "Re", "Re", "Re", "Re", "Re", "Re", "Re", "Re", "Re", "Ti", "Ti", "Ti", "Ti", "Ti", "Ti", "Ti", "Ti", "Ti", "Re", "Re", "Re", "Re", "Re", "Re", "Re", "Re", "Re", "Ti", "Ti", "Ti", "Ti", "Ti", "Ti", "Ti", "Ti", "Ti", "Re", "Re", "Re", "Re", "Re", "Re", "Re", "Re", "Re", "Ti", "Ti", "Ti", "Ti", "Ti", "Ti", "Ti", "Ti", "Ti"], "cartesian_positions_angstrom": [[-5.537, 5.19, -16.149], [-1.257, 5.808, -16.141], [1.315, 3.999, -16.142], [-2.982, 3.375, -16.147], [-3.822, 7.618, -16.144], [-0.405, 1.563, -16.15], [0.452, 8.217, -16.128], [3.014, 6.405, -16.123], [5.575, 4.59, -16.13], [2.577, 8.511, -14.585], [1.742, 1.881, -14.615], [-3.409, 5.503, -14.618], [-0.825, 3.691, -14.646], [0.878, 6.11, -14.557], [5.158, 6.701, -14.582], [-1.683, 7.916, -14.564], [3.45, 4.303, -14.555], [0.007, 10.328, -14.582], [-1.29, 5.805, -12.968], [-5.583, 5.214, -12.957], [1.346, 3.994, -12.931], [-0.35, 1.564, -12.973], [-3.807, 7.631, -12.935], [3.03, 6.405, -12.856], [-2.953, 3.386, -12.943], [0.416, 8.199, -12.862], [5.569, 4.597, -12.872], [2.566, 8.534, -11.848], [0.866, 6.075, -11.64], [5.228, 6.737, -11.753], [-3.496, 5.467, -11.783], [1.794, 1.894, -11.723], [-0.8, 3.684, -11.893], [3.465, 4.292, -11.586], [-1.71, 7.929, -11.646], [0.019, 10.323, -11.69], [-3.797, 2.527, -9.83], [0.342, 5.929, -9.3], [1.888, 9.654, -9.772], [-1.731, 7.054, -9.478], [3.467, 5.374, -9.451], [-5.719, 6.909, -9.447], [5.623, 6.385, -9.383], [-3.634, 5.701, -9.433], [1.765, 7.523, -8.212], [-0.008, 0.136, -9.342], [0.001, 4.128, -7.772], [-1.943, 2.744, -7.753], [1.91, 2.784, -7.549], [3.819, 4.109, -7.543], [-1.898, 8.294, -7.559], [-3.9, 4.124, -7.735], [0.165, 9.408, -7.622], [1.898, 6.831, -5.872], [-1.915, 6.793, -5.757], [-1.91, 1.377, -5.797], [1.916, 1.338, -5.726], [-3.848, 5.435, -5.774], [0.028, -0.018, -5.77], [-0.005, 5.423, -5.782], [3.829, 5.505, -5.705], [-3.846, 4.08, -3.846], [0.0, 9.519, -3.846], [0.0, 4.08, -3.846], [3.846, 4.08, -3.846], [-1.923, 8.159, -3.846], [1.923, 2.72, -3.846], [1.923, 8.159, -3.846], [-1.923, 2.72, -3.846], [-1.923, 6.8, -1.923], [1.923, 1.36, -1.923], [1.923, 6.8, -1.923], [-1.923, 1.36, -1.923], [-7.693, 5.44, -1.923], [3.846, 5.44, -1.923], [-3.846, 5.44, -1.923], [0.0, 5.44, -1.923], [0.0, 9.519, 0.0], [3.846, 4.08, 0.0], [-3.846, 4.08, 0.0], [0.0, 4.08, 0.0], [1.923, 2.72, 0.0], [-1.923, 2.72, 0.0], [-1.923, 8.159, 0.0], [1.923, 8.159, 0.0], [1.923, 1.36, 1.923], [-1.923, 1.36, 1.923], [-1.923, 6.8, 1.923], [1.923, 6.8, 1.923], [3.846, 5.44, 1.923], [0.0, 5.44, 1.923], [-7.693, 5.44, 1.923], [-3.846, 5.44, 1.923], [3.846, 4.08, 3.846], [0.0, 4.08, 3.846], [0.0, 9.519, 3.846], [-3.846, 4.08, 3.846], [-1.923, 2.72, 3.846], [1.923, 8.159, 3.846], [1.923, 2.72, 3.846], [-1.923, 8.159, 3.846], [-1.966, 1.331, 5.76], [1.889, 6.745, 5.723], [1.906, 1.384, 5.793], [-1.992, 6.785, 5.744], [-0.066, 5.417, 5.79], [-3.879, 5.423, 5.766], [3.798, 5.402, 5.811], [-0.017, -0.006, 5.779], [-3.928, 3.991, 7.628], [1.893, 8.04, 7.643], [-0.044, 9.349, 7.562], [-0.154, 4.059, 7.746], [-2.082, 8.22, 7.584], [1.864, 2.788, 7.725], [3.87, 4.372, 7.965], [-2.077, 2.506, 7.808], [-4.114, 5.516, 9.414], [-0.137, 5.802, 9.384], [-6.154, 6.647, 9.473], [-0.29, 10.591, 9.464], [5.205, 6.056, 9.307], [2.048, 6.744, 9.602], [-2.172, 6.904, 9.489], [-2.081, 4.117, 9.869], [1.604, 4.101, 9.982], [-0.312, 9.758, 11.675], [-3.788, 4.888, 11.74], [2.245, 7.936, 11.642], [4.865, 6.076, 11.666], [3.24, 3.606, 11.766], [-2.059, 7.372, 11.762], [0.45, 5.465, 11.82], [-0.982, 3.024, 11.742], [1.42, 1.372, 11.806], [-3.278, 2.764, 12.835], [-5.891, 4.601, 12.933], [0.114, 7.625, 12.922], [5.293, 4.014, 12.99], [-1.653, 5.183, 12.939], [1.019, 3.411, 13.026], [-0.72, 0.96, 12.998], [-4.142, 6.978, 13.034], [2.686, 5.778, 12.882], [-3.737, 4.87, 14.611], [2.265, 7.899, 14.547], [-0.3, 9.727, 14.616], [4.805, 6.113, 14.588], [-2.007, 7.306, 14.628], [-1.176, 3.081, 14.603], [3.122, 3.697, 14.619], [0.536, 5.511, 14.617], [1.4, 1.264, 14.653], [-3.315, 2.771, 16.151], [-5.868, 4.576, 16.164], [0.117, 7.61, 16.156], [-0.752, 0.967, 16.166], [5.236, 3.988, 16.17], [0.96, 3.391, 16.179], [2.671, 5.801, 16.149], [-1.604, 5.185, 16.164], [-4.162, 7.003, 16.179], [-0.328, 9.725, 17.726], [1.381, 1.265, 17.751], [3.087, 3.681, 17.744], [2.237, 7.907, 17.717], [-3.746, 4.887, 17.742], [-2.039, 7.302, 17.742], [4.8, 6.099, 17.726], [-1.185, 3.077, 17.745], [0.522, 5.494, 17.743], [5.221, 3.98, 19.321], [-0.763, 0.958, 19.33], [0.941, 3.374, 19.338], [0.09, 7.611, 19.318], [-5.893, 4.586, 19.324], [-4.185, 7.0, 19.338], [2.657, 5.799, 19.315], [-3.332, 2.771, 19.317], [-1.622, 5.188, 19.337], [-0.343, 9.721, 20.906], [1.366, 1.263, 20.929], [3.074, 3.679, 20.913], [2.221, 7.907, 20.902], [-3.761, 4.884, 20.926], [-2.052, 7.302, 20.914], [4.782, 6.096, 20.9], [-1.2, 3.077, 20.927], [0.512, 5.49, 20.91]]}}], "notes_on_the_results": {"notes": ["in all of its cells the two crystals have mixed, so the interface isn't abrupt: the barrier there is that of the mixed layer found, and not of the contact's own crystal and face, and the interface energy includes the heat of that reaction, as far as this thin cell and short search let it go", "the search could add or remove atoms at the chemical potentials given, as if from a reservoir, and the interface energy includes what that gained; had the two crystals been their only source, with pure elements left over, the same cells would give 0.67 J/m², or less if those elements reacted in turn"]}, "run_times": ["structure search with the learned potential PET-MAD, 5 runs (92 to 189 atoms): 521 to 956 s each on 16 vCPUs (AMD EPYC, Intel Xeon).", "r²SCAN relaxation in our DFT code, 4 runs (92 to 189 atoms): 101 to 430 s each on 16 vCPUs (AMD EPYC).", "r²SCAN single point in our DFT code (92 atoms): 308 s on 16 vCPUs (AMD EPYC).", "r²SCAN single point in our DFT code, 2 runs (129 to 181 atoms): 185 to 358 s each on 16 vCPUs (Intel Xeon).", "r²SCAN single point in our DFT code (189 atoms): 382 s on 60 vCPUs (AMD EPYC)."]}